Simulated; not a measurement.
{"film": "amorphous Ga–Zn oxide (Ga:Zn = 1:5)", "defect": "an oxygen vacancy", "method": "Plane-wave PAW DFT in VASP 6.6.1, with the potentials In_d, Ga_d_GW, Zn, O and H, at 450 eV, in a periodic amorphous cell of about 72 metal atoms, made self-consistent at the one k-point (¼, ¼, ¼). Each run begins with a rough one in PBEsol, which in a charged cell gives a BRMIX warning, as it starts from neutral atoms. Every run is a single point at a structure that r²SCAN relaxed in our DFT code, in a cell that a learned potential had quenched. A defect's structure is a minimum from a search about one site. It needn't be the lowest there, nor its charge the stable one. The cell has one defect for about 100 O, and a uniform background cancels any charge. Its O are matched to the perfect film's by the least movement, which also names any vacant site, and a distance from the defect is from the nearest of that site and its H. The O K edge is the absorption of X-rays by one O's 1s electron, in the dipole approximation, as the mean of three polarisations. The cell is made self-consistent, without spin, with a whole 1s electron or half of one taken from that O and from the cell, in the meta-GGA r²SCAN or LAK. With that density held, the empty levels are found at four special k-points. A line's energy is its level, plus the cost in total energy of the whole hole in the same functional, plus one constant for each method, which puts crystalline ZnO's highest peak at 537.6 eV, the median of seven published spectra, which span 1.1 eV. Lines are Gaussians, 1 eV wide at half height, and there are no vibrations or excitations of a second electron. Everything is for 528 to 548 eV. The edge is where the cross-section first reaches 0.25 Mb, the mean energy is weighted by it, and a peak is a maximum that stands out by 3% of the highest. An initial-state shift is the depth of r²SCAN's 1s level with no hole, less the mean in the perfect cell. For that, the levels of the half of the atoms that lie furthest from the defect are aligned with the perfect cell's. The O is the hydroxyl's, or at a vacancy the one within 4 Å whose level the vacancy changes most, up or down. It's compared with the O at the same site of the perfect film. A film's spectrum would be the mean over all its O. The initial-state shifts aren't corrected for the charged defect's periodic images or background. In, Ga and Zn count as bonded to O within 2.65, 2.35 and 2.5 Å, and to H within 2.45, 2.2 and 2.25, and H to O within 1.3.", "film's_making": "The film is modelled by 7 cubic, periodic and stoichiometric cells of 150 atoms, with no surface and no hydrogen of their own. A learned potential cooled each from a melt, at 30 K/ps from 1,900 to 700 K, at no pressure. Most compositions were cooled more slowly, but those like this one then tend to crystallise. 1 more of this film's cells was dropped for beginning to crystallise. r²SCAN relaxed the cells to zero pressure, though a cube keeps a shear stress of about 1 GPa, and aged them: it put a vacancy (neutral, and +2) or a proton at each O, or a hydride beside each metal atom, relaxed, undid that and relaxed again, and kept any form that was over 0.04 eV lower with no O–O or metal–metal bond. A wider search can still find lower ones. A sputtered or ALD film isn't made so, and its structure may differ.", "known_errors": "At three sites in r²SCAN with a whole hole, a 3×3×3 mesh in place of the four k-points changed the cross-section by 1% on average, and moved the edge and peaks by at most 0.1 eV, though a faint peak can come or go. No larger cell was tried, and no second code has repeated a spectrum.", "lab_check": "Six measured peaks of crystalline β-Ga₂O₃, In₂O₃ and Mg(OH)₂ were compared with our nearest ones. On the scale that we had fixed beforehand, from the highest peaks of ZnO and MgO, r²SCAN's with a whole hole were 1.0 eV off on average, or 30% of the peaks' spacing, which misses our bar of 15%. That matched different peaks of MgO, so after seeing the spectra we set the scale here on ZnO alone. On it the miss is 0.5 eV (15%) with a whole hole in either functional, which is no fresh test. Half a hole does as well on the oxides, but gives no separate first peak in the hydroxide. The heights weren't checked, and we found no measured spectrum of a film like these or of a defect.", "series": "O K edges: oxygen vacancies in amorphous Ga–Zn oxide (Ga:Zn = 1:5)", "cell": {"name": "cell 7, site 147", "atoms_with_no_defect": "Ga12 Zn60 O78", "side_Å": 12.29, "film's_density_g/cm³": 5.27}, "charge": "+2", "metals_about_the_vacant_site_in_the_perfect_film": "Zn4", "atoms_within_4_Å_of_the_defect_or_described_below,_by_their_numbers_in_this_cell,_xyz_in_Å": "the vacant site: 0.00 0.00 0.00; Zn 61: -0.14 1.47 -1.46; O 135: -0.26 2.34 0.20; Zn 46: -2.12 0.04 1.42; Zn 68: 2.00 -0.62 1.69; Zn 35: 0.68 -1.82 -1.97; O 147: -0.39 -0.39 -2.74; O 142: 0.51 -1.36 2.54; O 128: -2.12 -1.85 1.02; O 109: 2.49 1.24 1.65; Zn 71: 1.57 2.93 0.78; O 102: 2.49 -1.33 -1.99; O 93: -1.53 0.93 2.96; O 73: 1.28 1.69 -2.74; O 112: -0.47 -3.19 -1.35; O 101: -1.96 1.85 -2.24; Zn 64: -0.69 -2.86 1.92; Zn 38: -2.26 -2.70 -0.74; Zn 34: -2.39 0.02 -2.81; O 79: -3.76 0.45 0.51; Zn 49: -0.65 2.63 2.80; Zn 47: -0.20 -0.14 3.90; O 85: 3.72 -1.07 0.85", "O": "atom 147", "is": "the most changed O within 4 Å", "neighbours_(and_how_many_O_each_metal_has)": "Ga at 1.88 Å (4 O), Zn at 1.94 Å (4 O), Zn at 2.05 Å (4 O), Zn at 2.27 Å (4 O)", "from_the_defect_Å": 2.79, "in_the_perfect_film": "Ga at 1.84 Å (4 O), Zn at 1.98 Å (4 O), Zn at 2.00 Å (4 O)", "moved_from_there_Å": 0.52, "initial-state_shift_in_r²SCAN_eV": 0.2, "of_which_the_change_from_the_perfect_film_eV": 0.57, "absorption_in_the_perfect_film": {"cross-section_in_Mb_at_every_0.5_eV_from_528_eV": {"r²SCAN, whole hole": "0.00 0.00 0.00 0.00 0.00 0.01 0.05 0.11 0.24 0.42 0.56 0.62 0.71 0.81 0.86 0.91 1.03 1.12 1.08 1.08 1.03 0.91 0.77 0.61 0.49 0.46 0.47 0.37 0.28 0.26 0.28 0.29 0.27 0.26 0.27 0.30 0.34 0.40 0.44 0.44 0.40", "r²SCAN, half a hole": "0.00 0.00 0.00 0.00 0.01 0.04 0.09 0.16 0.28 0.39 0.46 0.55 0.64 0.69 0.73 0.85 1.07 1.21 1.22 1.21 1.28 1.31 1.14 0.87 0.75 0.74 0.63 0.47 0.38 0.37 0.36 0.33 0.31 0.30 0.32 0.36 0.41 0.48 0.51 0.47 0.43", "LAK, whole hole": "0.00 0.00 0.00 0.00 0.00 0.02 0.05 0.12 0.25 0.41 0.51 0.58 0.70 0.80 0.84 0.91 1.03 1.09 1.03 1.01 0.97 0.89 0.77 0.60 0.48 0.46 0.45 0.35 0.26 0.25 0.27 0.28 0.26 0.25 0.26 0.29 0.34 0.40 0.44 0.43 0.39"}, "peaks_in_eV_(and_Mb)": {"r²SCAN, whole hole": "536.5 (1.12), 547.2 (0.45)", "r²SCAN, half a hole": "538.3 (1.32), 546.9 (0.51)", "LAK, whole hole": "536.4 (1.09), 547.1 (0.44)"}, "edge_eV": {"r²SCAN, whole hole": 532.04, "r²SCAN, half a hole": 531.88, "LAK, whole hole": 532.01}, "mean_energy_eV": {"r²SCAN, whole hole": 538.52, "r²SCAN, half a hole": 538.86, "LAK, whole hole": 538.52}}, "absorption_with_the_defect": {"cross-section_in_Mb_at_every_0.5_eV_from_528_eV": {"r²SCAN, whole hole": "0.00 0.00 0.00 0.00 0.00 0.01 0.03 0.13 0.34 0.58 0.72 0.73 0.77 0.89 0.91 0.85 0.84 0.87 0.81 0.76 0.82 0.78 0.68 0.59 0.50 0.48 0.53 0.57 0.54 0.48 0.45 0.45 0.43 0.39 0.35 0.37 0.37 0.34 0.34 0.36 0.34", "r²SCAN, half a hole": "0.00 0.00 0.00 0.00 0.00 0.02 0.08 0.21 0.37 0.52 0.60 0.65 0.78 0.91 0.96 0.96 0.97 0.94 0.86 0.90 0.94 0.93 0.92 0.79 0.66 0.66 0.74 0.73 0.65 0.60 0.58 0.57 0.53 0.46 0.46 0.46 0.41 0.40 0.44 0.42 0.39", "LAK, whole hole": "0.00 0.00 0.00 0.00 0.00 0.01 0.06 0.19 0.41 0.57 0.63 0.65 0.76 0.90 0.90 0.83 0.82 0.85 0.77 0.71 0.76 0.73 0.65 0.58 0.49 0.47 0.52 0.55 0.52 0.47 0.44 0.43 0.41 0.37 0.34 0.37 0.38 0.35 0.35 0.36 0.34"}, "peaks_in_eV_(and_Mb)": {"r²SCAN, whole hole": "534.8 (0.92), 536.5 (0.87), 538.1 (0.83), 541.5 (0.57)", "r²SCAN, half a hole": "536.1 (0.97), 537.9 (0.94), 541.2 (0.75), 547.1 (0.44)", "LAK, whole hole": "534.7 (0.92), 536.5 (0.85), 538.1 (0.77), 541.5 (0.55), 545.8 (0.38)"}, "edge_eV": {"r²SCAN, whole hole": 531.81, "r²SCAN, half a hole": 531.64, "LAK, whole hole": 531.65}, "mean_energy_eV": {"r²SCAN, whole hole": 538.67, "r²SCAN, half a hole": 538.98, "LAK, whole hole": 538.65}}, "change_from_the_perfect_film_eV": {"edge": {"r²SCAN, whole hole": -0.23, "r²SCAN, half a hole": -0.24, "LAK, whole hole": -0.36}, "mean energy": {"r²SCAN, whole hole": 0.15, "r²SCAN, half a hole": 0.12, "LAK, whole hole": 0.13}}, "run_times": ["r²SCAN ground state, with core levels and field gradients, in VASP, 2 runs (149 to 150 atoms): 501 to 791 s each on 16 vCPUs (Intel Xeon).", "r²SCAN single point with a core hole, and its absorption at that density, in VASP, 2 runs (149 to 150 atoms): 1,053 to 1,483 s each on 16 vCPUs (AMD EPYC).", "r²SCAN single point with half a core hole, and its absorption at that density, in VASP, 2 runs (149 to 150 atoms): 1,250 to 1,508 s each on 16 vCPUs (Intel Xeon).", "LAK single point with a core hole, and its absorption at that density, in VASP, 2 runs (149 to 150 atoms): 1,095 to 1,103 s each on 16 vCPUs (Intel Xeon).", "LAK ground state, with core levels and field gradients, in VASP, 2 runs (149 to 150 atoms): 504 to 666 s each on 16 vCPUs (AMD EPYC, Intel Xeon)."]}